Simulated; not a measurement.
{"material": "ZrSSe (Se–Zr–S from the bottom) on GaSe, antiparallel", "series": ["One layer on GaSe, antiparallel, on a common lattice: the upper layer changes", "ZrSSe (Se–Zr–S from the bottom) on one layer, antiparallel, on a common lattice: the lower layer changes"], "method": "Plane-wave PAW DFT in VASP, with static nuclei and a dipole correction, for a free-standing stack. It's relaxed in r²SCAN+rVV10 at 480 eV and 12×12 k-points, and again in each of rev-vdW-DF2, optB86b-vdW and LDA, on that method's own lattice. The layers are strained to one lattice, at which their tensions cancel, so there is no moiré. HSE06-D3(BJ) gives single points on the r²SCAN+rVV10 structures, at 350 eV and 9×9 k-points. Levels are generalised Kohn–Sham ones, on the mesh and the lines of symmetry, or for HSE06 on its mesh and at the main method's edges and valleys. Spin–orbit coupling is left out unless it's named, and starts with spin were tried in r²SCAN+rVV10. Each layer's type of structure is assumed, and it may never have been made in that form. The whole upper layer is shifted along the cell's long diagonal, and at each shift only its mean place in the plane is held. Each stacking keeps its symmetry, which in the hollows is threefold. Barriers and stresses are read from a Fourier series through those energies and slopes. Real bilayers switch by moving their walls, so the barrier gives no coercive field. The FFT grids are set by hand, so that compared runs share them, and VASP warns wherever one is under its accurate size.", "definitions": "In the eclipsed stacking the facing anions lie over each other, and the hollow ones are a third and two thirds of the cell's long diagonal from it. A stacking's letters are its planes' sites from the bottom, with capitals for the anions and a space between layers. Two layers are parallel if the sites run the same way from the first plane of each to its second. The binding energy is against the layers alone on the same lattice, per area of one interface, and a spacing is between the facing planes of atoms. The potential's step is the electrostatic potential in the vacuum above less that below, and so is positive where the dipole points up. An electron's vacuum level is that much higher below than above. The polarisation is the dipole per area, which is ε₀ times the step. The moved electrons are those that cross the middle of a gap as the layers are put together.", "known_errors": ["Against measurements, r²SCAN+rVV10's mean absolute error, as a share of their mean, is 16% for the steps of BN's and four dichalcogenides' parallel stacks of 2 to 6 layers (chiefly Wang et al., arXiv:2108.07659, and Cao et al., arXiv:2407.20303; 14 values, mostly too low; 18% in changes between like cases, with 13 of 16 the right way; mark met); 2.8% for a BN bilayer's steps up to 1.7 GPa (arXiv:2609.30491; 5 values, mostly too high; 13% in changes between like cases, with 10 of 10 the right way; mark met); 6% for the splittings at K between the layers of WSe₂ (2 values; 36% in changes between like cases, with 1 of 1 the right way; mark met); 7% for bilayers' shear modes (10 values, mostly too low; 29% in changes between like cases, with 4 of 4 the right way; mark met); 6% for their breathing modes (7 values, mostly too low; 48% in changes between like cases, with 5 of 5 the right way; mark met); 51% for a shear wall's width in WS₂ (Weston et al., arXiv:1911.12664, who don't define it; 1 value, too high; mark missed); 0.3% for hexagonal layers' lattice constants, against their bulk crystals' (11 values, mostly too high; 2.2% in changes between like cases, with 53 of 53 the right way; mark met); 1.6% for the distances between layers' middles, against their bulk crystals' (13 values, mostly too high; 3.4% in changes between like cases, with 67 of 67 the right way; mark met). The marks are our own, and were set beforehand.", "Barriers and binding energies weren't checked against measurements. In an early sample of these bilayers, the bridge's energy differs from the RPA's by 6% (40 cases, and 30% at worst) in r²SCAN+rVV10, and by 77% (40 cases, mostly above, and 124% at worst) in HSE06-D3(BJ). Neither the RPA nor HSE06-D3(BJ) has its own spacings, on which that energy depends steeply.", "The LDA has no long-range dispersion. Its binding energies in an early sample of bilayers differ from r²SCAN+rVV10's by 34% (144 cases, mostly below, and 50% at worst).", "In an early sample, Quantum ESPRESSO differs from VASP by 7% (47 cases, mostly below, and at worst −9.9 against +1.9 mV) in the step, and 11% (56 cases, mostly below, and 18% at worst) in the bridge's energy. Each such percentage is the sum of the differences' sizes over the sum of the values'. A later case can differ by more than the sample's worst.", "A Janus layer's own step differs between the codes through Quantum ESPRESSO's potentials, which were made for PBE. In one MoSSe layer its step is 11% under VASP's with PseudoDojo's and 5% over with SG15's, while harder potentials move VASP's by under 2%.", "Band edges and gaps weren't checked against measurements. These methods' gaps, HSE06's included, are usually under a free layer's quasiparticle gap."], "layers_from_the_bottom": [{"layer": "GaSe", "structure": "of GaSe's type", "r²SCAN+rVV10": {"own_lattice_constant_A": 3.751, "strain_percent": -0.22, "size_of_its_own_step_V": 0.0}}, {"layer": "ZrSSe (Se–Zr–S from the bottom)", "structure": "octahedral (T)", "r²SCAN+rVV10": {"own_lattice_constant_A": 3.733, "strain_percent": 0.25, "size_of_its_own_step_V": 0.076}}], "symmetry": "The two hollow stackings aren't related by symmetry, so they can differ in energy, and their dipoles needn't be opposite.", "lattice_constant_A": {"r²SCAN+rVV10": 3.742, "rev-vdW-DF2": 3.748, "optB86b-vdW": 3.741, "LDA": 3.683}, "binding_energy_in_the_lower_hollow_meV_per_A2": {"r²SCAN+rVV10": 16.4, "LDA": 12.26}, "stackings": {"first hollow": {"sites": "AbbA BaC", "spacing_A": {"r²SCAN+rVV10": 3.28, "rev-vdW-DF2": 3.203, "optB86b-vdW": 3.203, "LDA": 3.074}, "potential's_step_mV": {"r²SCAN+rVV10": 36.8, "rev-vdW-DF2": 10.0, "optB86b-vdW": 3.0, "LDA": 6.3, "HSE06-D3(BJ)": 56.0}, "upward_force_left_on_the_upper_layer_eV_per_A_per_cell": {"HSE06-D3(BJ)": -0.101}, "electrons_moved_up_1e12_per_cm2": {"r²SCAN+rVV10": [1.09]}, "shear_mode_of_rigid_layers_per_cm": {"r²SCAN+rVV10": 12.3, "optB86b-vdW": 12.1, "LDA": 12.0}, "breathing_mode_of_rigid_layers_per_cm": {"r²SCAN+rVV10": 29.1, "rev-vdW-DF2": 29.6, "optB86b-vdW": 29.6, "LDA": 31.0}, "gap_eV": {"r²SCAN+rVV10": 0.787, "rev-vdW-DF2": 0.593, "rev-vdW-DF2 with spin–orbit coupling": 0.553, "optB86b-vdW": 0.599, "LDA": 0.467, "HSE06": 1.206}, "valence_and_conduction_edges_against_the_vacuum_above_eV": {"r²SCAN+rVV10": [-5.915, -5.128], "rev-vdW-DF2": [-5.888, -5.294], "rev-vdW-DF2 with spin–orbit coupling": [-5.848, -5.295], "optB86b-vdW": [-5.863, -5.264], "LDA": [-5.838, -5.37], "HSE06": [-6.153, -4.947]}, "their_places": {"r²SCAN+rVV10": ["0.18 of the way from Γ to K, with 88% and 12% on the layers from the bottom", "M, with 0% and 100% on the layers from the bottom"], "rev-vdW-DF2 with spin–orbit coupling": ["0.14 of the way from Γ to K, with 82% and 18% on the layers from the bottom", "M, with 1% and 99% on the layers from the bottom"], "HSE06": ["0.18 of the way from Γ to K, with 88% and 12% on the layers from the bottom", "M, with 0% and 100% on the layers from the bottom"]}}, "second hollow": {"sites": "AbbA CbA", "energy_over_the_first_hollow_meV_per_cell": {"r²SCAN+rVV10": -12.82, "LDA": -26.39, "HSE06-D3(BJ)": -25.57}, "spacing_A": {"r²SCAN+rVV10": 3.16, "rev-vdW-DF2": 3.053, "optB86b-vdW": 3.058, "LDA": 2.888}, "potential's_step_mV": {"r²SCAN+rVV10": -22.1, "rev-vdW-DF2": -56.2, "optB86b-vdW": -65.3, "LDA": -85.4, "HSE06-D3(BJ)": 9.9}, "upward_force_left_on_the_upper_layer_eV_per_A_per_cell": {"HSE06-D3(BJ)": -0.106}, "electrons_moved_up_1e12_per_cm2": {"r²SCAN+rVV10": [2.22]}, "shear_mode_of_rigid_layers_per_cm": {"r²SCAN+rVV10": 16.4, "optB86b-vdW": 17.4, "LDA": 20.0}, "breathing_mode_of_rigid_layers_per_cm": {"r²SCAN+rVV10": 29.2, "rev-vdW-DF2": 30.3, "optB86b-vdW": 30.1, "LDA": 33.0}, "gap_eV": {"r²SCAN+rVV10": 0.789, "rev-vdW-DF2": 0.581, "rev-vdW-DF2 with spin–orbit coupling": 0.537, "optB86b-vdW": 0.59, "LDA": 0.433, "HSE06": 1.196}, "valence_and_conduction_edges_against_the_vacuum_above_eV": {"r²SCAN+rVV10": [-5.933, -5.143], "rev-vdW-DF2": [-5.897, -5.316], "rev-vdW-DF2 with spin–orbit coupling": [-5.853, -5.317], "optB86b-vdW": [-5.876, -5.286], "LDA": [-5.838, -5.404], "HSE06": [-6.158, -4.963]}, "their_places": {"r²SCAN+rVV10": ["0.18 of the way from Γ to K, with 85% and 15% on the layers from the bottom", "M, with 1% and 99% on the layers from the bottom"], "rev-vdW-DF2 with spin–orbit coupling": ["0.14 of the way from Γ to K, with 79% and 21% on the layers from the bottom", "M, with 1% and 99% on the layers from the bottom"], "HSE06": ["0.18 of the way from Γ to K, with 86% and 14% on the layers from the bottom", "M, with 1% and 99% on the layers from the bottom"]}}, "bridge": {"sites": "midway between the hollows", "energy_over_the_first_hollow_meV_per_cell": {"r²SCAN+rVV10": 7.67, "LDA": 3.52, "HSE06-D3(BJ)": 9.72}, "spacing_A": {"r²SCAN+rVV10": 3.325, "LDA": 3.099}, "potential's_step_mV": {"r²SCAN+rVV10": -8.2, "LDA": -63.6, "HSE06-D3(BJ)": 17.6}, "upward_force_left_on_the_upper_layer_eV_per_A_per_cell": {"HSE06-D3(BJ)": -0.1}}, "eclipsed": {"sites": "AbbA AcB", "energy_over_the_first_hollow_meV_per_cell": {"r²SCAN+rVV10": 62.57, "LDA": 53.08, "HSE06-D3(BJ)": 98.23}, "spacing_A": {"r²SCAN+rVV10": 3.814, "rev-vdW-DF2": 3.721, "optB86b-vdW": 3.718, "LDA": 3.629}, "potential's_step_mV": {"r²SCAN+rVV10": -52.5, "rev-vdW-DF2": -96.4, "optB86b-vdW": -102.6, "LDA": -124.0, "HSE06-D3(BJ)": -26.9}, "upward_force_left_on_the_upper_layer_eV_per_A_per_cell": {"HSE06-D3(BJ)": -0.089}}}, "sliding_between_the_hollows": {"change_in_the_step_from_the_first_to_the_second_mV": {"r²SCAN+rVV10": -58.8, "rev-vdW-DF2": -66.1, "optB86b-vdW": -68.3, "LDA": -91.7, "HSE06-D3(BJ)": -46.1}, "half_the_change_in_polarisation_pC_per_m": {"r²SCAN+rVV10": 0.26, "rev-vdW-DF2": 0.293, "optB86b-vdW": 0.302, "LDA": 0.406, "HSE06-D3(BJ)": 0.204}, "methods_agree_on_that_change's_sign": "yes", "methods_agree_on_the_lower_hollow": "yes", "barrier_from_the_lower_hollow_meV_per_cell": {"r²SCAN+rVV10": 21.03, "LDA": 31.79}, "barrier_from_the_lower_hollow_meV_per_A2": {"r²SCAN+rVV10": 1.734, "LDA": 2.706}, "barrier_from_the_higher_hollow_meV_per_cell": {"r²SCAN+rVV10": 8.21, "LDA": 5.39}, "largest_shear_stress_out_of_the_lower_hollow_MPa": {"r²SCAN+rVV10": 362.0, "LDA": 553.0}}, "r²SCAN+rVV10_along_the_long_diagonal": {"shift_from_the_eclipsed_stacking_A": [0.0, 1.08, 2.161, 2.701, 3.241, 3.781, 4.321, 5.402], "energy_meV_per_cell": [62.57, 36.85, 0.0, 5.43, 7.67, -2.28, -12.82, 35.45], "spacing_A": [3.814, 3.565, 3.28, 3.315, 3.325, 3.243, 3.16, 3.545], "potential's_step_mV": [-52.5, -30.9, 36.8, 19.3, -8.2, -23.4, -22.1, -46.7]}, "r²SCAN+rVV10_structure_in_the_second_hollow": {"cell_A": [[3.2411, -1.8713, 0.0], [3.2411, 1.8713, 0.0], [0.0, 0.0, 25.0]], "fractional_positions": {"Se": "0.0000 0.0000 0.2818; 0.0000 0.0000 0.4724; 0.6667 0.6667 0.5988", "Ga": "0.3333 0.3333 0.3285; 0.3333 0.3333 0.4258", "Zr": "0.3333 0.3333 0.6635", "S": "0.0000 0.0000 0.7188"}}, "run_times": ["r²SCAN+rVV10 relaxation in VASP, 10 runs (3 to 4 atoms): 57 to 407 s each on 8 vCPUs (AMD EPYC, Intel Xeon).", "r²SCAN+rVV10 relaxation in VASP, 10 runs (4 to 7 atoms): 344 to 1,056 s each on 16 vCPUs (AMD EPYC, Intel Xeon).", "r²SCAN+rVV10 single point and bands in VASP, 2 runs (7 atoms): 259 to 264 s each on 32 vCPUs (AMD EPYC).", "r²SCAN+rVV10 single points in VASP, 2 runs (7 atoms): 743 to 780 s each on 16 vCPUs (AMD EPYC).", "rev-vdW-DF2 relaxation in VASP, 13 runs (3 to 7 atoms): 46 to 590 s each on 8 vCPUs (AMD EPYC, Intel Xeon).", "rev-vdW-DF2 relaxation in VASP, 5 runs (7 atoms): 215 to 1,029 s each on 16 vCPUs (AMD EPYC, Intel Xeon).", "rev-vdW-DF2 single point and bands in VASP, 2 runs (7 atoms): 128 to 288 s each on 16 vCPUs (AMD EPYC).", "rev-vdW-DF2 single point and bands with spin–orbit coupling in VASP, 2 runs (7 atoms): 673 to 968 s each on 32 vCPUs (AMD EPYC).", "rev-vdW-DF2 single points in VASP, 2 runs (7 atoms): 563 to 583 s each on 8 vCPUs (AMD EPYC, Intel Xeon).", "optB86b-vdW relaxation in VASP, 13 runs (3 to 7 atoms): 59 to 375 s each on 8 vCPUs (AMD EPYC, Intel Xeon).", "optB86b-vdW relaxation in VASP, 5 runs (7 atoms): 231 to 730 s each on 16 vCPUs (AMD EPYC).", "optB86b-vdW single point and bands in VASP, 2 runs (7 atoms): 128 to 264 s each on 16 vCPUs (AMD EPYC, Intel Xeon).", "optB86b-vdW single points in VASP, 2 runs (7 atoms): 461 to 1,654 s each on 8 vCPUs (AMD EPYC).", "LDA relaxation in VASP, 13 runs (3 to 7 atoms): 32 to 510 s each on 8 vCPUs (AMD EPYC, Intel Xeon).", "LDA relaxation in VASP, 5 runs (7 atoms): 384 to 761 s each on 16 vCPUs (AMD EPYC, Intel Xeon).", "LDA single point and bands in VASP, 2 runs (7 atoms): 204 to 218 s each on 16 vCPUs (AMD EPYC).", "LDA single points in VASP, 2 runs (7 atoms): 325 to 837 s each on 8 vCPUs (AMD EPYC).", "HSE06-D3(BJ) single point in VASP, 4 runs (7 atoms): 1,346 to 4,505 s each on 32 vCPUs (AMD EPYC, Intel Xeon).", "r²SCAN+rVV10 single points with spin in VASP, 2 runs (7 atoms): 334 to 463 s each on 16 vCPUs (AMD EPYC, Intel Xeon).", "r²SCAN+rVV10 single points of the layers, together and alone, in VASP, 2 runs (7 atoms): 308 to 353 s each on 16 vCPUs (AMD EPYC).", "r²SCAN+rVV10 relaxation in VASP (7 atoms): 493 s on 32 vCPUs (AMD EPYC)."]}